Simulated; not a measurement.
{"fragment": "SiOC(CF3)(CHC(CF3)(O))", "formula": "SiC5HO2F6", "face": "Rh(100)", "about": "Part of a network of reactions for the thermal atomic layer deposition of Rh on itself. The slab was cut from the crystal at rev-vdW-DF2's lattice (a = 3.811 Å), and is 7.6 Å thick, with its lowest 60% of atoms held. In rev-vdW-DF2 its surface energy is 14% above that of the lowest face that was tried, (111). In rev-vdW-DF2's tests of this slab with Cl, CO and an adatom, a finer k-mesh than the energies' moved an energy of adsorption by up to 0.01 eV (0.6%), a wider cell (where the site was the same) by 0.007 eV (0.4%), and more held layers by 0.02 eV (1.1%), where the percentages are of those energies' mean size.", "method": "Plane-wave PAW DFT. rev-vdW-DF2 made the structures and vibrations, from starts that learned potentials proposed, and r²SCAN+rVV10, optB88-vdW and RPBE are single points on those structures. optB88-vdW is close kin to rev-vdW-DF2, so their agreement shows little, and RPBE has no dispersion, so it binds large fragments too weakly. A star marks what is adsorbed. Each fragment is alone in its cell on a clean face, where a film that grows is crowded and rough. Energies are electronic, with no zero-point energy unless they say so. The slab is Rh125, with its lowest 75 atoms held, in a cell of 1.82 nm² by 25 Å, with a dipole correction. Its k-mesh is 2×2 shifted for structures and 3×3 shifted for energies, which are extrapolated from a Gaussian smearing of 0.2 eV. Each energy had a search for lower electronic states. rev-vdW-DF2's also tested for a magnet, and the other methods have spin only where it found one. Free molecules and solids were relaxed in rev-vdW-DF2 too, in cells and meshes of their own, and each method has one cutoff for them and the slab. Atoms count as bonded within 1.22 times the sum of their covalent radii plus 0.1 Å, and hollows of different stacking aren't told apart. Wavenumbers are with the slab held still, so by the reduced mass the stretch of a bond to one of its atoms is too low, by up to about half where that atom is much the lighter.", "search": "The learned potential PET-MAD relaxed 112 starts, which were made by docking it at random sites. It then tried 96 changes to the lowest. Another learned potential relaxed 144 more starts. DFT relaxed 4 of the proposed structures.", "known_errors": ["Against 9 binding energies of H, O and small molecules on Ru, Rh and Ir, derived from measurements, the mean absolute error was 0.33 eV (29% of the mean size) in rev-vdW-DF2, 0.49 (43%) in r²SCAN+rVV10, 0.33 (29%) in optB88-vdW and 0.29 (25%) in RPBE. In rev-vdW-DF2, all of them were too strong. RPBE's error is mostly that of NH₃ and two alkanes, which it binds too weakly or not at all. In rev-vdW-DF2, 7 differences between them of over 0.2 eV (0.61 on average) were 25% off, and 100% had the right sign. So rev-vdW-DF2 missed our pass mark (0.2 eV and 25%, with differences under 50% off and 85% right in sign). Trends between faces are barely tested. No measured case had a halogen, a precursor or a large ligand, or was on Mo or a compound.", "A random 75 early fragments were searched again, about three times as hard and from another seed. In rev-vdW-DF2 that found a state over 0.1 eV lower (3% of a mean formation energy) in 6 of them, by at most 0.8 eV. The larger ones among them had had about 50 to 65 starts on PET-MAD, where later ones have 112."], "first_starts_that_became_something_else_on_PET-MAD": {"cyclo[C(CF3)(CHC(CF3)(O))OSi]*": 54, "hfac* + Si*": 4, "cyclo[C(CF3)CHC(CF3)OSiO]*": 3, "SiOC(CF3)(CHC(CF2)(O))* + F*": 3, "others": 8}, "formation_energy_eV": {"reaction": "2 H2O(g) + 5 CH4(g) + SiH4(g) + 6 HF(g) → SiOC(CF3)(CHC(CF3)(O))* + 16.5 H2(g)", "rev-vdW-DF2": 5.98, "r²SCAN+rVV10": 6.11, "optB88-vdW": 5.73, "RPBE": 9.54, "range": "3.81 eV, 56% of their mean size (0.38 eV without RPBE)", "signs": "agree"}, "in_rev-vdW-DF2": {"bonded": "O to 2 Rh; C to 1 Rh; Si to 4 Rh", "bonds_to_the_slab_Å": {"O1–Rh(s)": [2.08, 2.22], "C2–Rh(s)": [2.16], "Si7–Rh(s)": [2.35, 2.36, 2.36, 2.39]}, "own_bonds_Å": {"O1–C2": 1.41, "C2–C3": 1.5, "C3–C5": 1.35, "C5–O6": 1.36, "O6–Si7": 1.69, "C5–C8": 1.51, "C8–F9": 1.35, "C8–F10": 1.35, "C8–F11": 1.36, "C2–C12": 1.55, "C12–F13": 1.35, "C12–F14": 1.38, "C12–F15": 1.34}, "bader_charge_e": -0.01, "bader_charges_e": {"O1": -0.93, "C2": 0.43, "C3": -0.01, "C5": 0.55, "O6": -1.32, "Si7": 1.46, "C8": 1.75, "F9": -0.63, "F10": -0.62, "F11": -0.63, "C12": 1.72, "F13": -0.62, "F14": -0.64, "F15": -0.64}, "work_function_eV": {"clean": 5.37, "with_it": 5.69}, "d_band_centre_of_the_bonded_atoms_when_clean_eV": -1.69, "largest_move_of_a_slab_atom_Å": 0.28, "wavenumbers_cm-1": "29 37 48 55 66 78 123 144 167 182 226 240 264 270 290 330 341 363 384 411 470 491 498 536 563 589 654 673 693 751 760 822 859 953 1002 1036 1068 1083 1114 1122 1165 1232 1297 1610 3090", "poses_and_their_eV_above_it_on_the_structures_mesh": [["O to 2 Rh; C to 1 Rh; Si to 4 Rh", 0.0], ["O to 2 Rh; C to 1 Rh (×3); Si to 4 Rh", 0.02], ["O to 2 Rh; C to 1 Rh; Si to 4 Rh", 0.23]], "structure_Å": "O1 0.00 0.00 1.66; C2 1.24 -0.51 2.08; C3 1.01 -1.75 2.89; H4 -0.03 -1.92 3.19; C5 1.93 -2.63 3.34; O6 3.26 -2.62 3.05; Si7 3.67 -2.53 1.41; C8 1.56 -3.82 4.20; F9 0.24 -3.85 4.49; F10 2.25 -3.83 5.36; F11 1.85 -4.98 3.55; C12 1.93 0.53 2.99; F13 1.24 0.69 4.14; F14 1.98 1.79 2.43; F15 3.19 0.20 3.31; Rh(s) -0.42 -1.23 0.03; Rh(s) -0.36 1.52 0.08; Rh(s) 2.24 -1.07 0.24; Rh(s) 2.29 -3.88 0.01; Rh(s) 5.03 -3.89 0.05; Rh(s) 5.03 -1.14 0.06"}, "run_times": ["a search for a fragment's poses with the learned potential PET-MAD (140 atoms): 1,085 s on 16 vCPUs (AMD EPYC).", "relaxations with a learned potential, and not DFT (140 atoms): 39 s on one shared H100.", "rev-vdW-DF2 relaxation of a slab, 5 runs (125 to 140 atoms): 204 to 1,029 s each on 16 vCPUs (AMD EPYC, Intel Xeon).", "a run of the DFT code that needed more memory, 3 runs (125 to 140 atoms): 276 to 912 s each on 16 vCPUs (AMD EPYC, Intel Xeon).", "rev-vdW-DF2 single point on a slab, with a search for lower electronic states, 3 runs (125 to 140 atoms): 619 to 1,073 s each on 32 vCPUs (AMD EPYC, Intel Xeon).", "r²SCAN+rVV10 single point on a slab, with a search for lower electronic states, 2 runs (125 to 140 atoms): 468 to 561 s each on 16 vCPUs (AMD EPYC, Intel Xeon).", "optB88-vdW single point on a slab, with a search for lower electronic states, 2 runs (125 to 140 atoms): 151 to 1,058 s each on 16 vCPUs (AMD EPYC, Intel Xeon).", "RPBE single point on a slab, with a search for lower electronic states, 2 runs (125 to 140 atoms): 285 to 468 s each on 16 vCPUs (Intel Xeon).", "rev-vdW-DF2 single point on a slab, with a search for lower electronic states (125 atoms): 210 s on 16 vCPUs (Intel Xeon).", "rev-vdW-DF2 force constants of an adsorbate by finite differences in the DFT code, 3 runs (140 atoms): 1,803 to 3,717 s each on 16 vCPUs (Intel Xeon)."]}